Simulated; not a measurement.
{"series": "Capture at the levels of La_Hf–v_O in Hf₀.₅Zr₀.₅O₂ in hafnia's polar orthorhombic form, with Hf and Zr in alternate (001) planes", "what_changes": "the charge", "about": "These values are gathered from the members' own records, and the series may have further members that aren't given here. A pair of members is compared in the methods that have both. The methods disagree on it if two put it in opposite orders, each by more than any stated margin, and it's otherwise too close to tell if one is within that margin. Signs are counted likewise. A percentage is null where the mean size is within the margin. Agreement between methods doesn't show that they're right.", "quantities": [{"quantity": "the level above the valence band, in eV", "methods_and_checks": ["DFT, in supercells of 120 to 224 sites, with the screened hybrid HSE06, r²SCAN with 1/ε∞ of exact exchange (DD-r²SCAN), the middle-range hybrid HISS and plain r²SCAN. Each has its own band edges and its own curves, along the line between the two charges' minima. A small v is a vacancy. HSE06's levels passed their lab check, missing 55 measured ones, mostly in Si, Ge and GaN, by 0.13 eV on average (10% of the gap), while HISS's and r²SCAN's failed it. HSE06's differences within a host missed by 0.14 eV, nearly their own mean size, its only three in oxides were about 0.4 eV too shallow, and no gate oxide or silicon nitride was checked."], "members": [{"member": "(+2/+1)", "note": "It lies on site 2 of O's 4 kinds (2 Hf and 1 Zr at a mean 2.11 Å in the crystal). Its own record has further notes. It's outside the gap in r²SCAN.", "HSE06": 0.47, "DD-r²SCAN": 0.86, "HISS": 0.93}, {"member": "(+1/0)", "note": "It lies on site 2 of O's 4 kinds (2 Hf and 1 Zr at a mean 2.11 Å in the crystal).", "HSE06": 3.92, "DD-r²SCAN": 4.25, "HISS": 4.54, "r²SCAN": 3.13}, {"member": "(0/-1)", "note": "It lies on site 2 of O's 4 kinds (2 Hf and 1 Zr at a mean 2.11 Å in the crystal).", "HSE06": 4.53, "DD-r²SCAN": 4.98, "HISS": 5.21, "r²SCAN": 3.78}, {"member": "(-1/-2)", "note": "It lies on site 2 of O's 4 kinds (2 Hf and 1 Zr at a mean 2.11 Å in the crystal).", "HSE06": 5.19, "DD-r²SCAN": 5.58, "HISS": 5.94, "r²SCAN": 4.32}, {"member": "(-2/-3)", "note": "It lies on site 2 of O's 4 kinds (2 Hf and 1 Zr at a mean 2.11 Å in the crystal).", "HSE06": 5.2, "DD-r²SCAN": 5.68, "HISS": 5.98, "r²SCAN": 4.4}]}, {"quantity": "the mean of the two charges' relaxation energies, in eV", "methods_and_checks": ["DFT, in supercells of 120 to 224 sites, with the screened hybrid HSE06, r²SCAN with 1/ε∞ of exact exchange (DD-r²SCAN), the middle-range hybrid HISS and plain r²SCAN. Each has its own band edges and its own curves, along the line between the two charges' minima. A small v is a vacancy. These missed their lab check: 20 in HSE06, mostly in GaN, were too large by 0.17 eV on average (53% of their mean), as an offset and not a factor, though changes within a host were good to 28%."], "members": [{"member": "(+2/+1)", "note": "It lies on site 2 of O's 4 kinds (2 Hf and 1 Zr at a mean 2.11 Å in the crystal). Its own record has further notes. HSE06's, DD-r²SCAN's, HISS's and r²SCAN's rest on an extended curve.", "DD-r²SCAN": 1.3, "HISS": 1.42}, {"member": "(+1/0)", "note": "It lies on site 2 of O's 4 kinds (2 Hf and 1 Zr at a mean 2.11 Å in the crystal).", "HSE06": 1.08, "DD-r²SCAN": 1.11, "HISS": 1.16, "r²SCAN": 1.01}, {"member": "(0/-1)", "note": "It lies on site 2 of O's 4 kinds (2 Hf and 1 Zr at a mean 2.11 Å in the crystal).", "HSE06": 0.82, "DD-r²SCAN": 0.84, "HISS": 0.9, "r²SCAN": 0.72}, {"member": "(-1/-2)", "note": "It lies on site 2 of O's 4 kinds (2 Hf and 1 Zr at a mean 2.11 Å in the crystal). r²SCAN's rests on an extended curve.", "HSE06": 0.73, "DD-r²SCAN": 0.78, "HISS": 0.81, "r²SCAN": 0.65}, {"member": "(-2/-3)", "note": "It lies on site 2 of O's 4 kinds (2 Hf and 1 Zr at a mean 2.11 Å in the crystal).", "HSE06": 0.77, "DD-r²SCAN": 0.78, "HISS": 0.82, "r²SCAN": 0.68}]}, {"quantity": "the classical barrier to capturing an electron, in eV, where the level is in the gap and the curves give one under 2.5", "methods_and_checks": ["DFT, in supercells of 120 to 224 sites, with the screened hybrid HSE06, r²SCAN with 1/ε∞ of exact exchange (DD-r²SCAN), the middle-range hybrid HISS and plain r²SCAN. Each has its own band edges and its own curves, along the line between the two charges' minima. A small v is a vacancy. These missed their lab check: half of 16 in HSE06 were 0.12 to 2.3 eV where the measured activation energy is under 0.09, so a high one doesn't show that the real capture is slow."], "members": [{"member": "(+2/+1)", "note": "It lies on site 2 of O's 4 kinds (2 Hf and 1 Zr at a mean 2.11 Å in the crystal). Its own record has further notes. HSE06's rests on an extended curve."}, {"member": "(+1/0)", "note": "It lies on site 2 of O's 4 kinds (2 Hf and 1 Zr at a mean 2.11 Å in the crystal). DD-r²SCAN's and r²SCAN's rest on an extended curve.", "r²SCAN": 0.03}, {"member": "(0/-1)", "note": "It lies on site 2 of O's 4 kinds (2 Hf and 1 Zr at a mean 2.11 Å in the crystal).", "HSE06": 0.03, "HISS": 0.06, "r²SCAN": 0.0}, {"member": "(-1/-2)", "note": "It lies on site 2 of O's 4 kinds (2 Hf and 1 Zr at a mean 2.11 Å in the crystal).", "HSE06": 0.03, "DD-r²SCAN": 0.0, "HISS": 0.02}, {"member": "(-2/-3)", "note": "It lies on site 2 of O's 4 kinds (2 Hf and 1 Zr at a mean 2.11 Å in the crystal).", "HSE06": 0.04, "DD-r²SCAN": 0.0, "HISS": 0.03}]}, {"quantity": "the classical barrier to capturing a hole, in eV, where the level is in the gap and the curves give one under 2.5", "methods_and_checks": ["DFT, in supercells of 120 to 224 sites, with the screened hybrid HSE06, r²SCAN with 1/ε∞ of exact exchange (DD-r²SCAN), the middle-range hybrid HISS and plain r²SCAN. Each has its own band edges and its own curves, along the line between the two charges' minima. A small v is a vacancy. These missed their lab check: half of 16 in HSE06 were 0.12 to 2.3 eV where the measured activation energy is under 0.09, so a high one doesn't show that the real capture is slow."], "members": [{"member": "(+2/+1)", "note": "It lies on site 2 of O's 4 kinds (2 Hf and 1 Zr at a mean 2.11 Å in the crystal). Its own record has further notes. HSE06's, DD-r²SCAN's and HISS's rest on an extended curve.", "DD-r²SCAN": 0.03, "HISS": 0.04}, {"member": "(+1/0)", "note": "It lies on site 2 of O's 4 kinds (2 Hf and 1 Zr at a mean 2.11 Å in the crystal)."}, {"member": "(0/-1)", "note": "It lies on site 2 of O's 4 kinds (2 Hf and 1 Zr at a mean 2.11 Å in the crystal). HSE06's is over 2.5."}, {"member": "(-1/-2)", "note": "It lies on site 2 of O's 4 kinds (2 Hf and 1 Zr at a mean 2.11 Å in the crystal). HSE06's is over 2.5."}, {"member": "(-2/-3)", "note": "It lies on site 2 of O's 4 kinds (2 Hf and 1 Zr at a mean 2.11 Å in the crystal). HSE06's is over 2.5."}]}]}